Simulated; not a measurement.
{"stack_from_the_bottom_up": "C54 TiSi2(001) | about 7.5 Cl atoms per nm² | Mo(110)", "subject": "The electrical resistance and the adhesion of a join that holds foreign atoms, such as an etch, a precursor or the air leaves, as at the floor of a via in a chip's wiring.", "series": ["C54 TiSi2(001) | about 7.5 Cl atoms per nm² | another conductor (what changes is that conductor, and with it the match of the lattices)", "Mo(110) | about 7.5 Cl atoms per nm² | another conductor (what changes is that conductor, and with it the match of the lattices)", "About 7.5 foreign atoms per nm² between C54 TiSi2(001) and Mo(110) (what changes is their element)"], "method": {"structure": "Plane-wave PAW r²SCAN in our DFT code, at 0 K, with a smooth cutoff centred on 450 eV and no spin–orbit coupling. The slab has 136 atoms and 78 Å², with vacuum beyond it and a dipole correction. Its crystals share one plane lattice, at which each bulk was relaxed along the normal. Each lead's outer planes keep that bulk's spacing, and the upper ones move as one block. The rest was relaxed with 12 k-points in the plane and 0.2 eV of Gaussian smearing, without spin.", "search": "The learned potentials PET-MAD-XS and PET-MAD proposed forms, in 3,420 relaxations and short anneals. Those varied each crystal's translation and twin, the foreign atoms' places, those of a compound's unlike atoms, and the number of each lead's atoms at its face (by whole formula units), which come from or go to its bulk. The first, independent searches ended 0.10, 0.23, 0.24 and 0.27 J/m² over PET-MAD's lowest, and others went on from their forms, so a lower one may well exist. r²SCAN relaxed 12 forms, and the lowest that kept both leads' crystals whole is given. The faces, their orientation and the repeat were chosen, and the foreign atoms were kept at the join and from forming a gas's molecules, so their loss wasn't tried.", "resistance": "Landauer transmission at zero bias between two semi-infinite perfect crystals, from plane-wave PAW DFT in our DFT code, in r²SCAN, PBEsol and LAK (the meta-GGA of Lebeda, Aschebrock and Kümmel), all on one structure. The junction's potential comes from a slab of 251 atoms, with about 15 Å or more of each crystal, k-points that span 38 Å or more, a Gaussian smearing of 0.1 eV and no search for lower electronic states. Each crystal's potential comes from a bulk run of its own. The plane waves fade out smoothly around 450 eV in r²SCAN, 390 eV in PBEsol and 570 eV in LAK. The conductance per area, G, is averaged over the electrons' energies at 300 K, with the atoms at rest, and is summed over 62 inequivalent k-points in r²SCAN, on a fixed mesh of 12×10. With G₁ and G₂ the perfect crystals' ballistic conductances, the specific resistance is 1/G − (1/G₁ + 1/G₂)/2, a formula that takes the arriving electrons' directions to be randomised. 1 fΩ m² is 10⁻¹⁵ Ω m².", "adhesion": "The work of separation is the least that was found for a cut at the join, with the foreign atoms free to take any place on either face, so a fast crack may need more. The leads' atoms only relax after each such move, though that can rebuild a face. None comes from or goes to the bulk on parting, so the faces keep any vacancies of the join. The potentials relaxed 1,354 partings, and r²SCAN their best 6. Those came from two independent searches, whose works differed by 0.05 J/m² (5.6%). They tried other places for the foreign atoms only in cuts that ran among them or within about a plane of the nearest, though then from any depth, and only relaxed the other cuts. Each half keeps the stack's plane lattice, and was shaken and relaxed by r²SCAN, with no other search for reconstructions. The energies are single points with 24 k-points and 0.15 eV of smearing, extrapolated to none, each with a search for lower electronic states, which tries other magnetic orders in r²SCAN only. PBEsol and RPBE use r²SCAN's structures, scaled evenly to their own mean volume of the two leads."}, "checks_and_errors": {"resistance": "This method missed its lab check. On sharp joins of 27 pairs of elemental metals, the main method differed from the resistances measured in cold, mostly sputtered multilayers by a factor of 1.8 on average, with 16 too high, and several off by over threefold. A magnet counted by a quarter of the sum of its two spins' resistances. Without the 4 pairs that mix most in those samples the mean factor was 1.6. Where two pairs' measurements differ by over 75%, it ordered them rightly 83% of the time. Through a layer of h-BN it was many orders of magnitude under the one measurement, whose transferred sheet may not have been in clean contact. We found no usable measurement for a conducting liner, a residue or a compound's join. As a second code, SIESTA with TBtrans repeated 88 of our smaller junctions in PBEsol, on the same structures and by the same formula. Of those, 53 had a liner or residue, and 81 were drawn at random. It gave no result on 2 more. It hadn't finished 2 more. Our DFT code's whole resistance differed from SIESTA's by a median 1.9%, and by at most 17%.", "adhesion": "Works of adhesion missed our lab check, on 12 similar pairs, nearly all with Cu. Clean cells at 0 K differed from the measurements, most of which were made hot, by 99% of their size on average (10 too high).", "our_tests_of_these_stacks": "In 12 stacks, longer leads with refined k-points moved the resistance by under 4%, but by 9% through graphene. In eight, denser k-points moved the work by under 1%. The structure is far less sure. Nearly tied forms have differed twofold in resistance. In ten such joins a repeat of 1.6 to 2 times the area, with nearly the same amount, changed the resistance by a median 11% and by up to 33%. It changed the work by a median 11% and by up to 43%, except that the weakest join's doubled. Those changes include any misses of the searches. In 12 drawn at random, a search of twice the effort from another seed ended over 0.01 J/m² lower twice and higher twice, by up to 0.09 J/m² (about 4% of a typical work). ", "limits": "A join with foreign atoms is in the lowest form that was found with the conductors' faces free to rearrange, and not as a process would leave it. Leads of one conductor are aligned or twinned, so their clean join has no ordinary grain boundary and little or no resistance, whereas two conductors' has its own. The repeat is too small for wide islands. Semilocal functionals can make an oxide or a halide conduct too well."}, "layers_in_r²SCAN": {"lower TiSi2": {"crystal": "C54", "axes_of_its_indices_A": [4.8, 8.2, 8.5], "surface_cells": 4, "principal_strains_in_the_plane_percent": [1.0, -1.9], "strain_along_the_normal_percent": 0.0}, "Cl": {"atoms": {"Cl": 6}, "atoms_per_nm2": 7.7, "range_of_their_heights_A": 2.7}, "upper Mo": {"crystal": "bcc", "surface_cells": 11, "principal_strains_in_the_plane_percent": [2.0, -1.0], "strain_along_the_normal_percent": -0.5, "least_angle_between_its_closest_rows_and_those_of_the_crystal_below_deg": 13}, "atoms_added_to_the_lower_and_the_upper_lead's_perfect_face": [12, 3]}, "resistance": {"by_method": {"r²SCAN": {"specific_resistance_fOhm_m2": 3.42, "conductance_per_fOhm_m2": 0.2087, "perfect_crystal's_ballistic_conductance_per_fOhm_m2": {"lower TiSi2": 0.532, "upper Mo": 1.15}, "percent_of_channels_reflected": {"lower TiSi2": 60.8, "upper Mo": 81.9}, "percent_that_must_reflect_for_want_of_a_channel_at_the_same_wavevector_of_this_cell": {"lower TiSi2": 0.0, "upper Mo": 54.0}, "change_in_the_resistance_on_every_other_k_point_percent": 1.1}, "PBEsol": {"specific_resistance_fOhm_m2": 3.24, "conductance_per_fOhm_m2": 0.2172, "perfect_crystal's_ballistic_conductance_per_fOhm_m2": {"lower TiSi2": 0.531, "upper Mo": 1.19}, "percent_of_channels_reflected": {"lower TiSi2": 59.1, "upper Mo": 81.7}, "percent_that_must_reflect_for_want_of_a_channel_at_the_same_wavevector_of_this_cell": {"lower TiSi2": 0.0, "upper Mo": 55.0}, "change_in_the_resistance_on_every_other_k_point_percent": 0.4}, "LAK": {"specific_resistance_fOhm_m2": 3.54, "conductance_per_fOhm_m2": 0.2027, "perfect_crystal's_ballistic_conductance_per_fOhm_m2": {"lower TiSi2": 0.534, "upper Mo": 1.1}, "percent_of_channels_reflected": {"lower TiSi2": 62.1, "upper Mo": 81.6}, "percent_that_must_reflect_for_want_of_a_channel_at_the_same_wavevector_of_this_cell": {"lower TiSi2": 0.0, "upper Mo": 51.0}, "change_in_the_resistance_on_every_other_k_point_percent": 1.9}}, "range_across_methods_as_percent_of_their_mean": 8.8, "what_it_adds_to_a_via_of_10_by_10_nm_in_r²SCAN_ohm": 34.2}, "adhesion": {"the weakest cut": {"work_of_separation_J_m2": {"r²SCAN": 0.86, "PBEsol": 1.21, "RPBE": 0.4}, "Cl_atoms_on_each_half": {"lower": 5, "upper": 1}, "outer_layers_of_each_relaxed_half_ending_at_its_face": {"lower": "8 Si + 4 Ti / 3 Mo + 2 Cl + 2 Si + 2 Ti (over 0.7 Å) / 3 Cl", "upper": "11 Mo / 6 Si + 2 Ti + 1 Cl"}, "work_functions_of_the_parted_faces_in_r²SCAN_eV": {"lower half": 5.52, "upper half": 4.26}}}, "other_low_forms": [{"r²SCAN_energy_over_the_given_form_J_m2": 0.046, "atoms_added_to_the_lower_and_the_upper_lead's_perfect_face": [12, 2], "r²SCAN_specific_resistance_fOhm_m2": 3.44}, {"r²SCAN_energy_over_the_given_form_J_m2": 0.076, "atoms_added_to_the_lower_and_the_upper_lead's_perfect_face": [9, 3], "r²SCAN_specific_resistance_fOhm_m2": 3.68}], "with_copper_for_comparison": {"Cu(111) | about 7.5 Cl atoms per nm² | Cu(111)": {"specific_resistance_fOhm_m2": {"r²SCAN": 3.69, "PBEsol": 2.92, "LAK": 4.34}, "work_of_separation_J_m2": {"r²SCAN": 0.26, "PBEsol": 0.26}}}, "bonds_and_charges_in_r²SCAN": {"Cl": {"its_atoms": {"Cl": {"atoms": 6, "mean_bader_charge_e": -0.7}}, "their_neighbours": {"Cl-Si": {"shortest_A": 2.88}, "Cl-Cl": {"shortest_A": 2.82}, "Cl-Ti": {"shortest_A": 2.29, "within_2.96_A": {"for_each_atom": 1.7, "mean_A": 2.45}}, "Cl-Mo": {"shortest_A": 2.4, "within_2.96_A": {"for_each_atom": 1.5, "mean_A": 2.51}}}, "the_leads'_atoms_within_its_range_of_heights": {"Si": {"atoms": 7, "mean_bader_charge_e": -0.46}, "Ti": {"atoms": 4, "mean_bader_charge_e": 1.36}, "Mo": {"atoms": 1, "mean_bader_charge_e": 0.24}}, "the_leads'_atoms_that_it_touches_beyond_that_range": {"Ti": {"atoms": 3, "mean_bader_charge_e": 1.32}, "Mo": {"atoms": 7, "mean_bader_charge_e": 0.13}}}, "the leads' deeper relaxed planes": {"lower TiSi2": {"Si": {"atoms": 16, "mean_bader_charge_e": -0.62}, "Ti": {"atoms": 8, "mean_bader_charge_e": 1.24}}, "upper Mo": {"Mo": {"atoms": 22, "mean_bader_charge_e": 0.03}}}, "net_bader_charge_e_per_nm2": {"Cl": -5.4}}, "notes": ["From the bottom up, the repeat's layers of atoms around the Cl are 8 Si + 4 Ti / 3 Cl + 3 Mo + 2 Si + 2 Ti / 1 Cl / 6 Si + 2 Cl + 2 Ti (over 0.8 Å) / 11 Mo / 11 Mo, with 2.3, 1.0, 1.4, 2.1 and 2.2 Å between their mean heights. The plane there that the fewest bonds between the leads' atoms cross has 49% as many as in the lower crystal, counting a bond as fading from 2.8 to 3.12 Å.", "On parting, 3 Si + 1 Ti of the leads moved by over 1 Å (up to 3.2), and the work includes whatever that rebuilding gains."], "structure": {"about": "The relaxed slab. Its first 24 atoms and its next 22 are perfect crystal, which the lower and the upper lead continue.", "cell_A": [[8.2254, 0.0, 0.0], [0.3278, 9.4739, 0.0], [0.0, 0.0, 38.0]], "atoms_A": [["Si", 5.824, 9.444, 8.63], ["Si", 1.466, 2.339, 8.63], ["Si", 5.661, 4.707, 8.63], ["Si", 1.63, 7.076, 8.63], ["Si", 2.729, 0.03, 8.63], ["Si", 6.923, 2.398, 8.63], ["Si", 2.893, 4.767, 8.63], ["Si", 7.087, 7.135, 8.63], ["Ti", 4.195, 2.368, 8.623], ["Ti", 0.164, 4.737, 8.623], ["Ti", 4.359, 7.105, 8.623], ["Ti", 0.0, 0.0, 8.623], ["Si", 5.072, 8.319, 6.5], ["Si", 0.713, 1.214, 6.5], ["Si", 4.908, 3.582, 6.5], ["Si", 0.877, 5.951, 6.5], ["Si", 3.481, 1.155, 6.5], ["Si", 7.676, 3.523, 6.5], ["Si", 3.645, 5.892, 6.5], ["Si", 7.84, 8.26, 6.5], ["Ti", 6.21, 1.184, 6.507], ["Ti", 2.179, 3.553, 6.507], ["Ti", 6.374, 5.921, 6.507], ["Ti", 2.343, 8.29, 6.507], ["Mo", 8.052, 3.586, 28.452], ["Mo", 0.664, 6.169, 28.452], ["Mo", 1.501, 8.753, 28.452], ["Mo", 2.01, 1.863, 28.452], ["Mo", 2.847, 4.447, 28.452], ["Mo", 3.685, 7.031, 28.452], ["Mo", 4.194, 0.141, 28.452], ["Mo", 5.031, 2.724, 28.452], ["Mo", 5.868, 5.308, 28.452], ["Mo", 6.705, 7.892, 28.452], ["Mo", 7.215, 1.002, 28.452], ["Mo", 6.542, 3.155, 30.669], ["Mo", 7.379, 5.739, 30.669], ["Mo", 8.216, 8.323, 30.669], ["Mo", 0.5, 1.432, 30.669], ["Mo", 1.337, 4.016, 30.669], ["Mo", 2.174, 6.6, 30.669], ["Mo", 3.011, 9.184, 30.669], ["Mo", 3.521, 2.294, 30.669], ["Mo", 4.358, 4.878, 30.669], ["Mo", 5.195, 7.461, 30.669], ["Mo", 5.704, 0.571, 30.669], ["Si", 0.844, 5.893, 15.108], ["Si", 3.704, 5.818, 15.13], ["Si", 0.538, 1.165, 14.781], ["Si", 4.953, 3.496, 15.231], ["Si", 7.775, 8.285, 14.974], ["Si", 5.046, 8.403, 15.057], ["Si", 2.301, 6.282, 17.181], ["Si", 8.274, 3.834, 19.85], ["Ti", 2.297, 8.282, 15.161], ["Ti", 6.239, 1.222, 15.013], ["Ti", 2.201, 3.543, 15.021], ["Ti", 6.375, 5.884, 15.166], ["Si", 3.72, 8.266, 12.96], ["Si", 7.54, 1.15, 12.775], ["Si", 3.595, 3.535, 12.922], ["Si", 7.752, 5.898, 12.955], ["Si", 0.963, 8.301, 12.942], ["Si", 4.866, 1.219, 12.813], ["Si", 0.78, 3.578, 12.905], ["Si", 5.0, 5.968, 12.948], ["Ti", 2.109, 1.192, 12.873], ["Ti", 6.298, 3.553, 12.959], ["Ti", 2.271, 5.916, 12.974], ["Ti", 6.438, 8.293, 12.871], ["Si", 2.962, 7.136, 10.8], ["Si", 6.833, 0.006, 10.734], ["Si", 2.821, 2.428, 10.775], ["Si", 7.004, 4.783, 10.8], ["Si", 1.708, 9.426, 10.776], ["Si", 5.592, 2.369, 10.759], ["Si", 1.556, 4.71, 10.797], ["Si", 5.737, 7.042, 10.776], ["Ti", 4.429, 9.456, 10.768], ["Ti", 0.09, 2.385, 10.748], ["Ti", 4.284, 4.748, 10.79], ["Ti", 0.244, 7.099, 10.791], ["Mo", 4.413, 4.855, 21.853], ["Mo", 5.124, 7.456, 21.848], ["Mo", 5.686, 0.648, 21.799], ["Mo", 6.605, 3.199, 21.815], ["Mo", 7.441, 5.765, 21.785], ["Mo", 8.184, 8.267, 21.756], ["Mo", 0.499, 1.543, 21.863], ["Mo", 1.396, 4.038, 21.951], ["Mo", 2.18, 6.633, 21.671], ["Mo", 3.022, 9.138, 21.872], ["Mo", 3.567, 2.322, 21.784], ["Mo", 2.869, 4.462, 24.065], ["Mo", 3.689, 7.027, 24.035], ["Mo", 4.187, 0.15, 24.007], ["Mo", 5.009, 2.722, 24.02], ["Mo", 5.882, 5.318, 24.033], ["Mo", 6.725, 7.9, 23.982], ["Mo", 7.189, 1.001, 23.971], ["Mo", 8.023, 3.604, 24.066], ["Mo", 0.684, 6.181, 24.022], ["Mo", 1.506, 8.752, 23.964], ["Mo", 1.974, 1.863, 24.016], ["Mo", 1.346, 4.014, 26.244], ["Mo", 2.175, 6.61, 26.229], ["Mo", 3.007, 9.188, 26.226], ["Mo", 3.528, 2.288, 26.239], ["Mo", 4.371, 4.877, 26.241], ["Mo", 5.192, 7.465, 26.233], ["Mo", 5.706, 0.569, 26.219], ["Mo", 6.55, 3.151, 26.233], ["Mo", 7.382, 5.756, 26.233], ["Mo", 8.211, 8.328, 26.227], ["Mo", 0.501, 1.429, 26.227], ["Cl", 2.22, 2.714, 17.275], ["Cl", 2.038, 1.076, 19.974], ["Cl", 6.548, 1.025, 17.271], ["Si", 6.422, 5.875, 17.715], ["Ti", 3.981, 4.43, 17.505], ["Si", 2.745, 4.288, 19.898], ["Ti", 0.475, 4.512, 17.341], ["Ti", 2.419, 8.26, 19.165], ["Cl", 7.222, 0.256, 19.899], ["Si", 3.977, 6.405, 19.746], ["Cl", 1.437, 9.367, 17.299], ["Si", 7.685, 3.478, 15.168], ["Si", 4.943, 2.837, 19.767], ["Si", 0.466, 6.462, 19.659], ["Mo", 8.361, 7.244, 17.179], ["Mo", 4.496, 7.205, 17.17], ["Cl", 4.52, 9.281, 18.372], ["Si", 6.054, 5.025, 19.857], ["Si", 3.672, 1.236, 14.868], ["Ti", 6.284, 7.753, 19.524], ["Mo", 6.325, 3.391, 17.63]]}, "run_times": ["r²SCAN relaxation of a bulk crystal, in our DFT code (6 atoms): 24 s on 16 vCPUs (AMD EPYC).", "r²SCAN relaxation of a bulk crystal, in our DFT code (1 atoms): 4 s on 8 vCPUs (AMD EPYC).", "r²SCAN relaxation of the bulk crystals on their common plane lattice, in our DFT code (6 atoms): 184 s on 16 vCPUs (Intel Xeon).", "search for the stack's forms with the learned potentials PET-MAD-XS and PET-MAD, 10 runs (122 to 136 atoms): 1,207 to 5,648 s each on 16 vCPUs (AMD EPYC, Intel Xeon).", "r²SCAN relaxation of the stack, in our DFT code, 12 runs (129 to 137 atoms): 514 to 2,345 s each on 16 vCPUs (AMD EPYC, AMD EPYC 9755, Intel Xeon, Intel Xeon 6975P-C).", "r²SCAN single point of a strained bulk crystal, in our DFT code, 2 runs (1 to 6 atoms): 50 to 130 s each on 16 vCPUs (AMD EPYC, Intel Xeon Platinum 8488C).", "r²SCAN single point, in our DFT code, 3 runs (133 to 136 atoms): 63 to 91 s each on one H100.", "search for the weakest cut with the learned potentials PET-MAD-XS and PET-MAD, 2 runs (136 atoms): 454 to 591 s each on 16 vCPUs (AMD EPYC).", "r²SCAN relaxation of one of the parted halves, in our DFT code, 12 runs (62 to 74 atoms): 67 to 411 s each on 16 vCPUs (AMD EPYC, AMD EPYC 9755, Intel Xeon, Intel Xeon 6975P-C, Intel Xeon Platinum 8488C).", "r²SCAN single point, in our DFT code, 2 runs (64 to 72 atoms): 695 to 721 s each on 16 vCPUs (AMD EPYC).", "PBEsol relaxation of a bulk crystal, in our DFT code (6 atoms): 32 s on 16 vCPUs (AMD EPYC).", "PBEsol relaxation of a bulk crystal, in our DFT code (1 atoms): 6 s on 8 vCPUs (AMD EPYC).", "PBEsol single point, in our DFT code, 2 runs (64 to 72 atoms): 280 to 350 s each on 16 vCPUs (AMD EPYC).", "RPBE relaxation of a bulk crystal, in our DFT code (6 atoms): 37 s on 16 vCPUs (AMD EPYC).", "RPBE relaxation of a bulk crystal, in our DFT code (1 atoms): 6 s on 8 vCPUs (AMD EPYC).", "RPBE single point, in our DFT code, 2 runs (64 to 72 atoms): 292 to 313 s each on 16 vCPUs (AMD EPYC).", "PBEsol single point, in our DFT code (136 atoms): 40 s on one H100.", "RPBE single point, in our DFT code (136 atoms): 42 s on one H100.", "r²SCAN transmission in our DFT code, 3 runs (248 to 251 atoms): 107 to 113 s each on one H100.", "PBEsol transmission in our DFT code (251 atoms): 100 s on one H100.", "LAK transmission in our DFT code (251 atoms): 182 s on one H100."]}